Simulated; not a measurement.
{"material": "amorphous Si₀.₈Ti₀.₂O₁.₇₁N₀.₁₉ on GaN", "family": "amorphous insulators on GaN and silicon carbide", "design": {"channel": "GaN", "host": "Si", "guest": "Ti", "share": 0.2, "nitrogen": 0.1}, "what": "one cell of amorphous Si₀.₈Ti₀.₂O₁.₇₁N₀.₁₉", "formula": "Ti8N8O68Si32", "method": "Quenched from the melt with the learned potential PET-MAD, which also gave the vibrations, and relaxed with its cell in r²SCAN (our DFT code). The gap with vibrations is from one snapshot, so its difference from the gap at rest is noisy. A gap is at Γ. It passes over one filled level for every 20 anions, and up to as many empty ones that are spread over fewer than ten atoms. The optical permittivity is from r²SCAN in VASP.", "check_against_measurements": {"summary": "Barriers for holes were compared with 18 photoemission values from three groups, mostly of simple oxides on GaN. A change of insulator within one group's values was 0.63 eV off, against 1.03 eV for predicting no change, but among the metal oxides alone it was hardly better than predicting no change. Barriers for electrons failed the same check (1.6 eV off, no better than no change), and oxynitrides, the interface's own dipole and the other properties are unchecked.", "properties": {"barrier for holes": {"bar": "missed, with an error in a change of 0.63 eV, where 0.5 was allowed and predicting no change gives 1.03", "least_change_taken_as_resolved": "0.65 eV"}}, "failed": {"barrier for electrons": "an error in a change of 1.63 eV, against a bar of 0.50 and 1.60 for predicting no change"}}, "known_limit": "Against 12 measured cases on GaN and SiC, ten of this method's conduction edges were within about 0.8 eV, as often high as low. MgO's was about 3 eV too low, and that of an oxide of Al and Ti 1.5 eV too high. So a change in the barrier for electrons between insulators was no better than predicting none.", "caveats": ["By our own rule, a cell is partly crystallised if its cations' strongest Bragg peak is over half a perfect crystal's. Glassy ones have 0.15 to 0.4 of it, and some lie between.", "The hybrid's gaps of these glasses can miss those of real films by about 2 eV either way. Silica's is 9.9 eV against a measured 8.9 (Afanas'ev and Stesmans, 2000), and MgO's barriers on GaN are 2.3 eV for holes and 0.1 for electrons, against a measured 1.2 and 2.8 (Supardan and colleagues, 2019)."], "quench_ps": 13.8, "partly_crystallised": false, "density_g_cm3": 2.5, "optical_permittivity_zz": 2.747, "gap_ev": {"r2scan": 4.045, "hse06": 5.277, "dielectric_dependent_pbe0": 7.205, "dielectric_dependent_pbe0_with_vibrations": 6.942}, "cations": {"Si": {"anions_around": 4.0, "median_bond_angstrom": 1.631}, "Ti": {"anions_around": 4.625, "median_bond_angstrom": 1.841}}, "largest_force_left_ev_angstrom": 0.047, "structure_from_learned_potential": {"lattice_angstrom": [[11.817, 0.0, 0.0], [0.0, 11.817, 0.0], [0.0, 0.0, 11.817]], "sites_fractional": [["O", 0.3969, 0.2025, 0.1432], ["N", 0.1729, 0.2616, 0.1976], ["O", 0.2712, 0.3849, 0.4893], ["O", 0.3311, 0.8096, 0.5684], ["Si", 0.0529, 0.597, 0.65], ["O", 0.7447, 0.2698, 0.2824], ["O", 0.4062, 0.1207, 0.7193], ["Si", 0.955, 0.1027, 0.2472], ["Ti", 0.0603, 0.5564, 0.1278], ["Si", 0.4789, 0.7239, 0.0788], ["O", 0.0498, 0.9871, 0.9126], ["Si", 0.6898, 0.2834, 0.7653], ["Si", 0.4322, 0.8952, 0.5256], ["O", 0.2324, 0.0948, 0.8558], ["Si", 0.9646, 0.4264, 0.4613], ["O", 0.9118, 0.8984, 0.5007], ["Si", 0.7574, 0.5826, 0.4746], ["Ti", 0.7605, 0.2417, 0.1434], ["Si", 0.0651, 0.2732, 0.1086], ["Si", 0.2426, 0.0447, 0.4289], ["O", 0.9332, 0.6419, 0.706], ["O", 0.1478, 0.983, 0.5078], ["O", 0.0566, 0.0226, 0.2128], ["O", 0.4259, 0.5963, 0.0749], ["Si", 0.5971, 0.4338, 0.5777], ["Si", 0.9729, 0.6139, 0.8366], ["O", 0.7924, 0.3761, 0.0664], ["N", 0.6426, 0.147, 0.8007], ["O", 0.7464, 0.8335, 0.3498], ["O", 0.6869, 0.9271, 0.8742], ["O", 0.0486, 0.8893, 0.7177], ["Si", 0.2202, 0.4833, 0.7911], ["O", 0.5303, 0.1983, 0.3252], ["O", 0.2087, 0.1762, 0.4187], ["O", 0.9617, 0.7677, 0.3337], ["N", 0.4835, 0.8465, 0.3931], ["Ti", 0.1997, 0.3215, 0.3672], ["Si", 0.3668, 0.1183, 0.8485], ["N", 0.3334, 0.5001, 0.8853], ["O", 0.2084, 0.3472, 0.8326], ["O", 0.3726, 0.8087, 0.0685], ["O", 0.9678, 0.1381, 0.3753], ["O", 0.8291, 0.6959, 0.503], ["O", 0.4169, 0.011, 0.919], ["O", 0.7716, 0.144, 0.4693], ["Si", 0.0913, 0.7388, 0.3025], ["O", 0.686, 0.9014, 0.0927], ["O", 0.7114, 0.3769, 0.8655], ["O", 0.3113, 0.6058, 0.4824], ["O", 0.8168, 0.2649, 0.7075], ["N", 0.2661, 0.9768, 0.2986], ["O", 0.5544, 0.7315, 0.191], ["Ti", 0.3086, 0.9104, 0.9731], ["Si", 0.0745, 0.8645, 0.85], ["O", 0.8317, 0.0452, 0.2136], ["O", 0.6548, 0.6254, 0.3902], ["Ti", 0.6089, 0.7607, 0.3315], ["N", 0.0978, 0.5545, 0.7865], ["O", 0.6927, 0.5332, 0.5863], ["O", 0.3961, 0.2432, 0.9037], ["O", 0.035, 0.4078, 0.089], ["Si", 0.801, 0.9758, 0.0989], ["Si", 0.8608, 0.8007, 0.4208], ["O", 0.2749, 0.4995, 0.6697], ["Si", 0.3062, 0.2994, 0.1731], ["O", 0.2227, 0.9822, 0.0737], ["O", 0.209, 0.84, 0.8766], ["O", 0.1799, 0.7634, 0.4026], ["N", 0.9933, 0.7486, 0.9002], ["O", 0.9225, 0.3081, 0.5142], ["O", 0.6168, 0.179, 0.1212], ["O", 0.9469, 0.2143, 0.1622], ["O", 0.0931, 0.1967, 0.9977], ["O", 0.0961, 0.6053, 0.2666], ["Si", 0.8287, 0.3985, 0.9352], ["Si", 0.3211, 0.3545, 0.9118], ["Si", 0.9084, 0.2025, 0.7904], ["Si", 0.6733, 0.8301, 0.9732], ["O", 0.0292, 0.501, 0.5579], ["O", 0.1308, 0.8172, 0.1964], ["Si", 0.1711, 0.9494, 0.1963], ["Ti", 0.0187, 0.965, 0.5865], ["O", 0.1385, 0.6922, 0.6021], ["Si", 0.5097, 0.1484, 0.2006], ["O", 0.7765, 0.7398, 0.9713], ["Si", 0.3353, 0.4877, 0.5476], ["O", 0.0584, 0.3935, 0.3675], ["O", 0.4845, 0.0135, 0.2252], ["O", 0.9478, 0.6578, 0.0971], ["Si", 0.7325, 0.0588, 0.873], ["Ti", 0.5454, 0.0789, 0.6694], ["O", 0.558, 0.7583, 0.9702], ["Si", 0.2425, 0.7187, 0.5154], ["O", 0.0419, 0.1741, 0.7818], ["N", 0.3804, 0.0177, 0.4658], ["O", 0.8543, 0.0769, 0.8127], ["O", 0.9032, 0.8872, 0.0712], ["O", 0.7779, 0.0799, 0.0078], ["O", 0.9076, 0.2908, 0.8991], ["O", 0.4698, 0.4785, 0.5663], ["Si", 0.3174, 0.5356, 0.0227], ["O", 0.317, 0.3876, 0.0546], ["O", 0.6339, 0.3674, 0.4647], ["O", 0.3306, 0.3746, 0.2824], ["Si", 0.9006, 0.1763, 0.4899], ["Si", 0.41, 0.9611, 0.3297], ["Si", 0.9061, 0.7605, 0.0151], ["O", 0.5224, 0.9271, 0.6244], ["O", 0.5723, 0.1572, 0.5503], ["O", 0.8514, 0.4957, 0.4214], ["Ti", 0.6465, 0.2241, 0.4216], ["O", 0.9555, 0.1043, 0.5931], ["O", 0.6015, 0.348, 0.6845], ["O", 0.1959, 0.5849, 0.0562], ["O", 0.8923, 0.5212, 0.9042], ["Si", 0.102, 0.1135, 0.89]]}, "structure_after_r2scan": {"lattice_angstrom": [[11.698, -0.103, -0.115], [-0.103, 11.502, 0.137], [-0.115, 0.137, 12.254]], "sites_fractional": [["O", 0.3988, 0.2053, 0.1477], ["N", 0.1729, 0.2645, 0.1989], ["O", 0.2858, 0.3741, 0.4904], ["O", 0.3293, 0.8077, 0.5651], ["Si", 0.0466, 0.5977, 0.6499], ["O", 0.7462, 0.274, 0.2855], ["O", 0.4028, 0.122, 0.7263], ["Si", 0.9518, 0.0994, 0.2459], ["Ti", 0.0596, 0.5592, 0.1235], ["Si", 0.4766, 0.7244, 0.0862], ["O", 0.05, 0.9884, 0.913], ["Si", 0.6914, 0.2863, 0.7632], ["Si", 0.4346, 0.8936, 0.5249], ["O", 0.2363, 0.1005, 0.8687], ["Si", 0.9669, 0.425, 0.462], ["O", 0.923, 0.8984, 0.4936], ["Si", 0.7619, 0.5809, 0.4687], ["Ti", 0.7612, 0.2453, 0.1521], ["Si", 0.066, 0.2735, 0.1092], ["Si", 0.2448, 0.0426, 0.4262], ["O", 0.9291, 0.6426, 0.7062], ["O", 0.1553, 0.9779, 0.5088], ["O", 0.0549, 0.0202, 0.216], ["O", 0.4226, 0.5931, 0.0823], ["Si", 0.599, 0.4366, 0.575], ["Si", 0.9735, 0.6141, 0.8326], ["O", 0.789, 0.3774, 0.0628], ["N", 0.6404, 0.1462, 0.7949], ["O", 0.7483, 0.8403, 0.3494], ["O", 0.6784, 0.922, 0.8726], ["O", 0.0565, 0.8926, 0.7215], ["Si", 0.2216, 0.4834, 0.7907], ["O", 0.5308, 0.1957, 0.3258], ["O", 0.2052, 0.175, 0.4118], ["O", 0.9606, 0.7689, 0.3262], ["N", 0.487, 0.8436, 0.3997], ["Ti", 0.2077, 0.3261, 0.3672], ["Si", 0.3724, 0.1227, 0.8531], ["N", 0.3318, 0.5076, 0.888], ["O", 0.2096, 0.3451, 0.8386], ["O", 0.371, 0.8121, 0.0744], ["O", 0.9576, 0.1301, 0.3707], ["O", 0.8369, 0.6958, 0.4965], ["O", 0.4223, 0.0138, 0.9249], ["O", 0.7661, 0.1339, 0.4706], ["Si", 0.0903, 0.7357, 0.2988], ["O", 0.6851, 0.8953, 0.0859], ["O", 0.7086, 0.3779, 0.8627], ["O", 0.2989, 0.5998, 0.489], ["O", 0.821, 0.2713, 0.7118], ["N", 0.2666, 0.9763, 0.3007], ["O", 0.5511, 0.7351, 0.1965], ["Ti", 0.307, 0.9177, 0.9813], ["Si", 0.0772, 0.8671, 0.8509], ["O", 0.8276, 0.0446, 0.2017], ["O", 0.6569, 0.6237, 0.3874], ["Ti", 0.6093, 0.7628, 0.3322], ["N", 0.0987, 0.5563, 0.781], ["O", 0.7019, 0.5334, 0.5802], ["O", 0.4059, 0.2506, 0.9052], ["O", 0.0328, 0.4093, 0.0836], ["Si", 0.7993, 0.9762, 0.0886], ["Si", 0.8659, 0.8035, 0.4144], ["O", 0.2773, 0.4859, 0.6729], ["Si", 0.3072, 0.3029, 0.1749], ["O", 0.2229, 0.9896, 0.0795], ["O", 0.2119, 0.8431, 0.884], ["O", 0.1764, 0.7593, 0.3999], ["N", 0.9922, 0.7488, 0.8972], ["O", 0.9184, 0.3022, 0.5068], ["O", 0.6194, 0.1744, 0.1287], ["O", 0.9465, 0.2164, 0.1645], ["O", 0.0922, 0.1979, 0.0021], ["O", 0.0938, 0.6008, 0.261], ["Si", 0.8252, 0.3963, 0.9361], ["Si", 0.3233, 0.3579, 0.9165], ["Si", 0.9075, 0.2033, 0.7965], ["Si", 0.669, 0.8241, 0.9714], ["O", 0.0233, 0.4973, 0.5634], ["O", 0.1341, 0.8149, 0.196], ["Si", 0.1727, 0.9518, 0.1975], ["Ti", 0.0273, 0.96, 0.5867], ["O", 0.1293, 0.6975, 0.5973], ["Si", 0.511, 0.1465, 0.2049], ["O", 0.7733, 0.7342, 0.9658], ["Si", 0.3362, 0.483, 0.5543], ["O", 0.0669, 0.3979, 0.3775], ["O", 0.4853, 0.0077, 0.2298], ["O", 0.9448, 0.6585, 0.093], ["Si", 0.7289, 0.0558, 0.8691], ["Ti", 0.5401, 0.0814, 0.6696], ["O", 0.552, 0.7502, 0.9773], ["Si", 0.2352, 0.718, 0.514], ["O", 0.0424, 0.18, 0.7884], ["N", 0.3843, 0.0181, 0.4621], ["O", 0.852, 0.0722, 0.811], ["O", 0.9028, 0.889, 0.0612], ["O", 0.7727, 0.0804, 0.9984], ["O", 0.9018, 0.2849, 0.9049], ["O", 0.4732, 0.4895, 0.5705], ["Si", 0.3135, 0.5403, 0.0204], ["O", 0.3138, 0.3885, 0.0535], ["O", 0.627, 0.3704, 0.464], ["O", 0.3352, 0.3806, 0.279], ["Si", 0.8987, 0.1667, 0.4847], ["Si", 0.4113, 0.9581, 0.3336], ["Si", 0.9045, 0.7598, 0.007], ["O", 0.5209, 0.9274, 0.6254], ["O", 0.5672, 0.1623, 0.5524], ["O", 0.8549, 0.4951, 0.4158], ["Ti", 0.643, 0.223, 0.4254], ["O", 0.9625, 0.1007, 0.5871], ["O", 0.6045, 0.3503, 0.6802], ["O", 0.1929, 0.5919, 0.0506], ["O", 0.8942, 0.5198, 0.9018], ["Si", 0.1036, 0.1191, 0.8955]]}, "run_times": ["r²SCAN and HSE06 on the channel's crystal in our DFT code (4 atoms): 11 s on 16 vCPUs (Intel Xeon).", "melt, quench and vibrations of the glass with PET-MAD, 6 runs (116 atoms): 2,561 to 2,648 s each on 4 vCPUs (AMD EPYC).", "r²SCAN relaxation of the glass in our DFT code, 6 runs (116 atoms): 139 to 370 s each on 16 vCPUs (Intel Xeon).", "levels of the glass in our DFT code, once with HSE06 and twice with dielectric-dependent PBE0, 6 runs (116 atoms): 276 to 743 s each on 16 vCPUs (Intel Xeon).", "melt and quench of the insulator on the channel with PET-MAD, 10 runs (293 atoms): 1,291 to 1,917 s each on 16 vCPUs (AMD EPYC).", "r²SCAN relaxation of the stack in our DFT code, 10 runs (383 atoms): 538 to 1,425 s each on 16 vCPUs (Intel Xeon)."]}